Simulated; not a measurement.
{"formula": "Ge3N4", "space_group": "Fd-3m", "property": "point defect", "of": {"defect": "S on N's site"}, "method": {"name": "r²SCAN supercell at one k-point, searched from several starting structures in PBEsol, relaxed in VASP, given its energies by single points in our DFT code, corrected for its size, and set against HSE06's band edges", "program": "VASP 6.6.1 for the supercells' structures, with our DFT code for their energies, our DFT code for the band edges and the permittivity, and pydefect 0.10.1 for the correction", "known_error": "Twenty donors' levels were 0.15 eV from measured ones on average, but the seven deeper than 0.1 eV were 0.4 off and the worst 1.4; formation energies were 0.5 eV off for Schottky and Frenkel pairs, nearly all in halides, and a like calculation of neutral oxygen vacancies was 0.8 eV off. All those tests but the oxygen vacancies' had VASP's energies for the supercells, and not our DFT code's. The cells weren't relaxed again in our DFT code, which would usually change the energies only slightly. A capture's relaxation and emission peak are more sensitive to that."}, "notes": ["Charges from +1 to −1 were calculated, in a supercell of 84 atoms whose images lie 10.1 Å apart. There, at one mean-value k-point, away from Γ, VASP relaxed nine defect structures with PBEsol, and then, with r²SCAN, the best at each charge that the defect held. A relaxation stops, often at its first step in the second functional, once it is predicted to gain under 4 meV more in the first or 8 meV in the second, and that gain is counted. One that runs out of steps may have up to 50 meV left. The size correction (after Kumagai and Oba) uses a static permittivity of 14.8.", "The remaining notes are on the crystal's structure and ground state.", "The gap in r²SCAN is typically 20 to 30% too narrow, by our tests."], "caution": "Some of these results are doubtful; see the notes after them.", "structure": {"origin_choice": 2, "cell": {"a": 8.215}, "sites": [["Ge", "8a", 0.125, 0.125, 0.125], ["Ge", "16d", 0.5, 0.5, 0.5], ["N", "32e", 0.2581, 0.2581, 0.2581]], "relaxed_in": "r²SCAN", "starting_structure": "a calculated one from the Materials Project"}, "values": {"host_band_gap_eV": 3.44, "stable_charges": [1, -1], "further_charges_may_be_stable": true, "transition_levels": [{"charges": "+1/-1", "above_valence_band_eV": 2.98, "below_conduction_band_eV": 0.46}], "formation_energy_with_fermi_level_at_valence_band_top_eV": {"+1": 0.78, "0": 3.85, "-1": 6.74}, "formation_energy_with_fermi_level_in_mid_gap_eV": 2.5, "growth_for_these_energies": {"chemical_potentials_from_elements_at_0_K_eV": {"S": -0.6, "N": -0.1}, "in_equilibrium_with": ["elemental Ge", "solid GeS₂ from the Materials Project"]}, "capture_of_a_carrier": {"charge_before": -1, "captures": "hole", "zero_phonon_line_eV": 2.89, "relaxation_energy_eV": 0.76, "mean_phonon_energy_meV": 63, "huang_rhys_factor": 11.9, "classical_barrier_to_nonradiative_capture_eV": 1.51, "emission_peak_if_radiative_eV": 2.14, "emission_width_at_300_K_eV": 0.56}}, "ground_state": {"method": "r²SCAN", "program": "our DFT code", "energy_above_hull_meV_per_atom": 108, "magnetic_order": "none"}, "notes_on_the_results": {"notes": ["Aligned by the mean electrostatic potential, HSE06's valence-band top lies 0.55 eV below r²SCAN's, and its conduction-band bottom 0.21 eV above r²SCAN's, whose gap is 2.68 eV with the supercell's settings. Unless it is said below, a deep level stays put while those edges move, so its depth changes by that edge's shift.", "The formation energies and levels are from single points in our DFT code with r²SCAN, at the same k-point, on the structures that VASP relaxed: the perfect cell's and the defect's at charges of +1, 0 and −1. The elements' energies are our DFT code's too, as the chemical potentials are. The structures, the spins, the orbitals that decide which states count and the relaxation that follows a capture are VASP's. So are r²SCAN's own gap and band edges above.", "The level (+1/−1) takes more than one electron at once, but there the charge 0 lies 0.08 eV higher, so near that a negative U isn't shown.", "At a charge of +1, it has 4 Ge at 2.15 to 2.26 Å, where N had 4 Ge at 1.89 to 1.99 Å. At a charge of −1, it has 4 Ge at 2.26 to 2.48 Å, where N had 4 Ge at 1.89 to 1.99 Å, and lies 0.3 Å off the site, and one Ge atom has moved 0.9 Å away from the defect's site.", "By these energies the crystal can't form from N₂ at 1000 K and 1 bar (−1.03 eV for N), so the growth that needs the least of that gas is taken, whether or not it is the best.", "At a charge of −1 the defect can capture a hole from the valence-band top, which frees 2.89 eV. The atoms then move, by 2.3 amu^½ Å in mass-weighted distance, and give 0.76 eV to phonons, so the emission peaks at 2.14 eV. Of that relaxation, 0.12 eV is the correction for the cell's size, mostly for the ions' polarisation beyond it. The motion and its forces are only those within the cell. By the forces that set off that motion, the phonons' mean energy is 63 meV, and so the Huang–Rhys factor is 12. That makes the band 0.51 eV wide at half its height in the cold, and 0.56 eV at 300 K. The two states' parabolas cross 1.5 eV up, which is the classical barrier to capture without light. Any error in HSE06's gap passes into these energies. This capture is at the level (0/−1), 2.89 eV above the valence-band top and 0.55 eV below the conduction-band bottom. That isn't among the levels above, since the state at a charge of 0 misses being stable by 0.08 eV where it comes nearest. In that state, with one unpaired electron, it has 4 Ge at 2.28 to 2.30 Å, where N had 4 Ge at 1.89 to 1.99 Å, and lies 0.3 Å off the site. Stiff modes rule the phonons' mean energy, so the Huang–Rhys factor is a lower bound. In our tests in GaN, this method's emission peaks were 0.15 to 0.9 eV too low.", "Only the nearest neighbours are listed, so longer bonds may be left out. HSE06 often makes so wide a gap too narrow, by a few tenths of an eV or, in the widest, by over 2 eV, so levels may lie further from one edge or both than is given, and one just inside the true gap may be missed. The edges' error also passes into the formation energies of charged states, and of those with a shallow or localised carrier.", "The remaining notes are on the crystal's structure and ground state.", "The crystal lies 108 meV per atom above another structure of this formula, one from the Materials Project in space group P31c."]}, "run_times": {"this_property": ["Our DFT code, r²SCAN single point, 5 runs: from 5 s (14 atoms, 4×4×4 k-mesh) to 84 s (84 atoms, 1 k-point, spin-polarised) on 4 vCPUs, summing to 3.5 min.", "Our DFT code, HSE06 single point with band energies (14 atoms, 4×4×4 k-mesh, bands at 1 k-point): 16 s on 16 vCPUs (AMD EPYC).", "Our DFT code, r²SCAN single point with band energies (14 atoms, 5×5×5 k-mesh, bands at 4 k-points): 6 s on 4 vCPUs (AMD EPYC).", "Our DFT code, r²SCAN DFPT Γ-point phonons, permittivity and Born charges with their ground state (14 atoms, 5×5×5 k-mesh, further k-points of its own for the field's response): 42 s on 4 vCPUs (AMD EPYC 9R45).", "pydefect, finite-size charge corrections, 10 runs: 2 to 3 s each on 4 vCPUs (AMD EPYC), summing to 22 s.", "Its runs, timed or not, include those on the perfect crystal, and any on an element, but not those behind its hull of competing phases."]}}